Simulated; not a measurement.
{"material": "amorphous Hf₇₂Ta₂₈ oxide", "family": "amorphous high-κ oxides", "design": {"base": "Hf", "second": "Ta", "second_percent": 28, "third": null, "third_percent": 0, "fourth": null, "fourth_percent": 0, "nitrogen": 0}, "nominal_atomic_percent": {"Hf": 22.93, "O": 68.15, "Ta": 8.92}, "method": "One cell of this glass, which learned potentials quenched from the melt and DFT then relaxed. One cell's values scatter about the glass's. Springs kept the hot anions from pairing. So fast a quench leaves more disorder than a real glass has, and the composition may really crystallise or unmix. VASP then calculated the cells in r²SCAN+rVV10 at one k-point, without spin. A cell counts as relaxed if no force is over 0.15 eV/Å. A learned potential proposes how the ions follow a strain or a field, and directions in which it slides are pinned. That can leave one cell's modulus a fifth too high. The moduli are Voigt's averages, an upper bound. Neighbours are counted within 1.32 times the cation's usual distance to its three nearest anions, and their means are over the cations. The mean bond length averages each kind of bond's median. The formation energy is from the elements' crystals and molecules, whose runs had their own cutoff and k-meshes, with no correction. The electrons' responses are plain r²SCAN's. The spectrum is of independent electrons on a finer mesh, with the empty bands raised by HSE06's shift. Tauc's line is fitted where α is 30,000 to 200,000 per cm, and no gap is given where it ends well below the cells' lowest transitions. The index is at 633 nm, from ε∞ in a finite field, with that spectrum's dispersion.", "check_against_measurements": {"summary": "Against measurements on dense films and bulk glasses of oxides and oxynitrides, this method's mean error, and its root-mean-square error in a change, were: density 1% low and 5% (45 cases); Young's modulus 18% low and 21% (29 cases); index 1% high and 3% (34 cases); dielectric constant κ 3% low and 37% (76 cases); Tauc gap 13% low and 23% (31 cases, and 1 with no value). Over amorphous materials of all sorts, they were 1% high and 2% for 50 bond lengths, and 1% high and 13% for 53 coordination numbers. No formation energy or thermal conductivity was compared.", "properties": {"density": {"bar": "met", "least_change_taken_as_resolved": "12%"}, "Young's modulus": {"bar": "missed, with an error in a change of 21% (23% among films), against a bar of 11% and 64% for predicting no change", "least_change_taken_as_resolved": "26%"}, "refractive index": {"bar": "missed, with an error in a change of 4.1% among films, against a bar of 3.5% and 19% for predicting no change", "least_change_taken_as_resolved": "7%"}, "dielectric constant κ": {"bar": "missed, with an error in a change of 37% (45% among films), against a bar of 15% and 90% for predicting no change", "least_change_taken_as_resolved": "57%"}, "Tauc gap": {"bar": "missed, with an error in a change of 23%, against a bar of 9% and 39% for predicting no change", "least_change_taken_as_resolved": "26%"}, "mean bond length": {"bar": "missed, with an error in a change of 2.7% among films, against a bar of 2% and 22% for predicting no change", "least_change_taken_as_resolved": "4%"}, "mean coordination number": {"bar": "missed, with an error in a change of 13% (15% among films), against a bar of 10% and 69% for predicting no change", "least_change_taken_as_resolved": "17%"}}}, "atoms_in_the_cell": {"Hf": 23, "O": 66, "Ta": 8}, "density_g_per_cm3": 9.197, "youngs_modulus_gpa": 132.744, "mean_coordination": 6.484, "mean_bond_length_angstrom": 2.077, "formation_energy_ev_per_atom": -3.553, "static_dielectric_constant": 17.951, "refractive_index": 2.115, "tauc_gap_ev": 5.015, "bulk_modulus_gpa": 119.116, "shear_modulus_gpa": 50.501, "electronic_dielectric_constant": 4.334, "hse06_gap_between_levels_at_gamma_ev": 5.256, "failures": [], "structure_from_the_learned_potential": {"cubic_cell_side_angstrom": 10.644, "positions_angstrom": {"Hf": [[2.692, 0.096, 9.653], [5.824, 6.2, 1.765], [1.972, 2.941, 8.448], [5.275, 9.322, 6.706], [9.187, 5.622, 3.938], [8.956, 5.704, 0.835], [7.144, 8.786, 4.066], [2.159, 0.305, 2.216], [5.472, 1.088, 9.201], [0.666, 2.959, 1.065], [1.511, 4.458, 5.681], [10.028, 0.248, 9.144], [7.837, 10.319, 0.843], [8.199, 2.98, 9.517], [9.769, 5.501, 7.982], [7.726, 3.047, 2.326], [9.92, 10.487, 3.112], [3.906, 3.831, 2.913], [2.856, 5.622, 0.24], [2.027, 7.787, 7.647], [9.42, 8.281, 6.237], [5.079, 0.796, 3.645], [1.101, 7.276, 3.328]], "O": [[3.636, 1.963, 9.128], [3.25, 4.475, 4.681], [1.669, 9.625, 6.798], [7.139, 1.303, 10.411], [1.642, 2.327, 6.128], [0.755, 9.167, 2.257], [7.444, 9.031, 6.439], [8.252, 4.085, 7.737], [5.822, 8.077, 8.297], [9.947, 2.109, 10.236], [7.625, 5.492, 2.475], [0.139, 7.189, 7.317], [8.47, 9.175, 2.452], [8.324, 9.554, 9.455], [9.719, 3.987, 1.905], [6.315, 10.503, 4.966], [9.899, 6.68, 2.384], [2.41, 6.117, 6.375], [0.424, 1.47, 2.447], [6.374, 0.25, 7.63], [3.777, 7.952, 6.666], [4.044, 10.151, 8.303], [3.891, 0.285, 5.507], [9.634, 10.052, 7.229], [6.072, 3.066, 8.72], [0.786, 4.371, 7.635], [0.657, 5.403, 4.099], [8.851, 10.08, 4.791], [5.939, 8.051, 2.534], [1.259, 0.032, 4.215], [1.974, 1.369, 0.513], [3.324, 1.822, 3.116], [2.162, 4.161, 1.914], [7.003, 2.138, 6.004], [4.174, 5.442, 9.251], [2.006, 7.129, 9.573], [5.51, 7.918, 5.061], [8.218, 3.777, 4.189], [8.262, 7.19, 4.783], [1.632, 6.9, 1.325], [6.371, 9.054, 0.143], [3.853, 9.925, 2.874], [8.384, 7.03, 7.947], [6.156, 10.513, 2.221], [5.796, 2.662, 3.008], [0.095, 8.164, 4.756], [1.01, 9.398, 9.294], [1.712, 4.033, 10.117], [2.979, 7.279, 3.941], [9.685, 4.92, 5.904], [9.998, 10.139, 0.478], [8.617, 1.456, 8.097], [8.485, 1.197, 2.297], [9.916, 7.307, 10.462], [4.539, 0.186, 0.161], [4.527, 4.745, 1.165], [5.398, 5.469, 6.504], [4.318, 7.329, 0.773], [2.645, 9.43, 0.657], [9.529, 4.701, 9.804], [7.211, 6.565, 0.032], [1.185, 1.111, 8.506], [3.423, 3.689, 7.218], [7.469, 3.874, 0.54], [9.544, 1.727, 5.72], [5.076, 5.6, 3.56]], "Ta": [[4.738, 9.162, 1.262], [8.513, 3.196, 5.992], [2.06, 0.479, 5.807], [7.996, 0.358, 6.47], [0.745, 8.345, 0.293], [4.145, 6.502, 5.188], [7.32, 7.939, 9.281], [4.925, 4.426, 7.949]]}}, "structure_relaxed_by_dft": {"cubic_cell_side_angstrom": 10.607, "positions_angstrom": {"Hf": [[2.712, 0.066, 9.612], [5.801, 6.118, 1.702], [1.975, 2.922, 8.395], [5.262, 9.249, 6.724], [9.112, 5.605, 3.918], [8.921, 5.683, 0.823], [7.064, 8.794, 3.998], [2.157, 0.298, 2.2], [5.494, 1.115, 9.263], [0.67, 2.929, 1.073], [1.49, 4.464, 5.665], [10.031, 0.242, 9.06], [7.884, 10.291, 0.891], [8.204, 2.99, 9.49], [9.735, 5.492, 7.923], [7.698, 2.991, 2.291], [9.944, 10.378, 3.241], [3.885, 3.806, 2.891], [2.817, 5.595, 0.236], [2.039, 7.727, 7.612], [9.401, 8.307, 6.169], [5.035, 0.8, 3.69], [1.073, 7.305, 3.297]], "O": [[3.64, 1.926, 9.095], [3.227, 4.461, 4.662], [1.62, 9.453, 6.665], [7.146, 1.354, 10.486], [1.587, 2.405, 6.097], [0.802, 9.164, 2.219], [7.43, 9.007, 6.522], [8.209, 4.077, 7.71], [5.816, 8.023, 8.312], [9.985, 2.097, 10.13], [7.589, 5.46, 2.465], [0.162, 7.135, 7.134], [8.518, 9.116, 2.444], [8.306, 9.593, 9.411], [9.675, 3.948, 1.888], [6.199, 10.422, 5.04], [9.853, 6.652, 2.372], [2.456, 6.06, 6.386], [0.417, 1.424, 2.429], [6.293, 0.257, 7.662], [3.793, 7.882, 6.638], [3.993, 10.007, 8.285], [3.805, 0.37, 5.545], [9.627, 10.056, 7.167], [6.077, 3.054, 8.747], [0.816, 4.414, 7.641], [0.617, 5.5, 4.145], [8.666, 10.123, 4.783], [5.93, 7.963, 2.486], [1.291, 0.122, 4.245], [1.947, 1.345, 0.476], [3.317, 1.81, 3.065], [2.118, 4.159, 1.936], [6.922, 2.119, 5.977], [4.134, 5.439, 9.194], [1.923, 7.064, 9.548], [5.522, 7.867, 5.035], [8.182, 3.73, 4.148], [8.251, 7.212, 4.746], [1.611, 6.879, 1.338], [6.385, 9.069, 0.164], [3.845, 9.88, 2.884], [8.408, 7.05, 7.925], [6.191, 10.401, 2.348], [5.78, 2.63, 3.006], [10.592, 8.441, 4.545], [1.041, 9.348, 9.201], [1.72, 3.989, 10.088], [2.933, 7.282, 3.964], [9.631, 4.871, 5.875], [10.038, 10.069, 0.404], [8.547, 1.447, 8.1], [8.491, 1.164, 2.33], [9.832, 7.31, 10.41], [4.534, 0.205, 0.227], [4.492, 4.671, 1.122], [5.401, 5.417, 6.453], [4.295, 7.279, 0.748], [2.668, 9.358, 0.636], [9.517, 4.693, 9.757], [7.182, 6.555, 0.023], [1.263, 1.034, 8.275], [3.444, 3.643, 7.199], [7.45, 3.91, 0.529], [9.51, 1.717, 5.737], [5.033, 5.568, 3.505]], "Ta": [[4.731, 9.1, 1.277], [8.457, 3.177, 5.957], [1.988, 0.502, 5.91], [7.901, 0.365, 6.49], [0.733, 8.333, 0.262], [4.134, 6.456, 5.16], [7.344, 7.944, 9.263], [4.937, 4.407, 7.927]]}}, "run_times": ["melt and quench on the learned potential PET-MAD-S 1.6 (with VASP's single points, to correct its pressure), 3 runs (97 atoms): 5,925 to 6,952 s each on 4 vCPUs (AMD EPYC).", "r²SCAN+rVV10 relaxation in VASP, 6 runs (97 to 104 atoms): 381 to 1,076 s each on 16 vCPUs (AMD EPYC).", "r²SCAN response to a field in VASP, 4 runs (97 to 104 atoms): 1,697 to 2,866 s each on 16 vCPUs (AMD EPYC, Intel Xeon).", "r²SCAN+rVV10 force constants in VASP, 4 runs (97 to 104 atoms): 617 to 959 s each on 16 vCPUs (AMD EPYC).", "r²SCAN+rVV10 elastic constants in VASP, 5 runs (97 to 104 atoms): 757 to 1,112 s each on 16 vCPUs (AMD EPYC, Intel Xeon).", "HSE06 levels in VASP, 4 runs (97 to 104 atoms): 147 to 296 s each on 16 vCPUs (AMD EPYC, Intel Xeon).", "r²SCAN optical spectrum in VASP, 4 runs (97 to 104 atoms): 564 to 1,309 s each on 16 vCPUs (AMD EPYC, Intel Xeon).", "melt and quench on the learned potential PET-MAD-S 1.6, 3 runs (104 atoms): 3,998 to 4,305 s each on 4 vCPUs (Intel Xeon).", "r²SCAN+rVV10 elastic constants in VASP, with no result: 969 s on 16 vCPUs (Intel Xeon)."]}